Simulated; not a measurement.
{"material": "amorphous Ta₀.₆Si₀.₄O₂.₃ on Ge", "family": "amorphous insulators on silicon, germanium and other cubic channels", "design": {"channel": "Ge", "host": "Ta", "guest": "Si", "share": 0.4, "nitrogen": 0}, "what": "one periodic stack of amorphous Ta₀.₆Si₀.₄O₂.₃ and Ge(001), with two interfaces", "formula": "Ta24Ge88O108Si16", "method": "A stack is periodic, with two abrupt interfaces on Ge(001), and has no native oxide, interlayer, hydrogen or fixed charge. The insulator has just enough extra anions to take the electrons of the faces' cut bonds. The insulator was melted and quenched between the faces by the learned potential PET-MAD, with every mass set to 25 u, under restraints that keep the channel whole, its back bonds free of anions, the anions apart and the film unpolarised. Then r²SCAN relaxed it for up to about eight steps at one k-point, with the channel's inner planes held, and lined up the two sides by the potentials at their atoms. The insulator's edges are medians over 6 cells of the glass alone, which PET-MAD quenched and r²SCAN relaxed. They are from PBE0 with 1/ε∞ of exact exchange, in one snapshot of PET-MAD's zero-point and 300 K vibrations. The channel's edges are HSE06's at r²SCAN's lattice, with the valence edge raised as spin–orbit coupling raises r²SCAN's. The code is our DFT code, but for the channel's lattice and spin–orbit shift and the glass's ε∞, which are VASP's.", "check_against_measurements": {"summary": "This method failed its check, against internal photoemission from one group on 12 channels and photoemission from seven groups on silicon. Between channels, a change in the insulator's conduction edge over the channel's valence edge was 0.68 eV off (root mean square), where 0.5 was allowed and predicting no change gives 0.70. A change of insulator was 0.69 eV off for electrons, against 0.64, and 0.87 for holes, against 0.92. Without silica, both were about twice as far off as predicting no change. Against internal photoemission, the conduction edges of insulators other than silica lay 0.5 eV too low on silicon, on average, and 0.5 eV too high on germanium. Barriers for holes were 0.7 eV too high on average, and Al₂O₃'s and HfO₂'s on silicon 0.9 to 2.3 eV too high. Nine of the alloy channels weren't compared, SiGe among them. The channel's gap, which the barrier for electrons subtracts, is unchecked, as are the density, the permittivity and the bonds.", "properties": {}}, "caveats": ["The potential feels no long-range field, and it sets where the ions near the interface end up, and so the interface's dipole. Melting eight pairs again in r²SCAN moved their mean barriers by up to 0.7 eV, and the standard errors leave that out.", "A stack has a gap if r²SCAN gives it over 0.3 eV at its one k-point. The others are averaged in, and the mean is unsound if they are the majority.", "By our own rule, a cell is partly crystallised if its cations' strongest Bragg peak is over half a perfect crystal's. Glassy ones have 0.15 to 0.4 of it, and some lie between.", "The hybrid's gaps of these glasses can miss those of real films by about 2 eV either way. Silica's is 9.9 eV against a measured 8.9 (Afanas'ev and Stesmans, 2000)."], "this_stack": {"electron_barrier_ev": 2.137, "hole_barrier_ev": 3.623, "r2scan_gap_at_one_k_point_ev": 0.85}, "mean_of_all_stacks": {"electron_barrier_ev": 2.272, "hole_barrier_ev": 3.49, "percent_with_a_gap": 100.0}, "partly_crystallised": false, "strongest_bragg_peak_of_the_cations": 0.239, "mean_atom_of_the_channel_faces": {"bonds_to_insulator_anions": 2.062, "bonds_to_insulator_cations": 0.0, "bonds_along_the_face": 0.0, "share_with_under_four_bonds": 0.125}, "largest_force_left_ev_angstrom": 0.79, "quench_ps": 13.8, "structure_from_learned_potential": {"lattice_angstrom": [[11.361, 0.0, 0.0], [0.0, 11.361, 0.0], [0.0, 0.0, 33.925]], "sites_fractional": [["Ge", 0.9846, 0.973, 0.4103], ["Ge", 0.2849, 0.2732, 0.4247], ["Ge", 0.9691, 0.4756, 0.4094], ["Ge", 0.2858, 0.8107, 0.4194], ["Ge", 0.5065, 0.0034, 0.4082], ["Ge", 0.7156, 0.2096, 0.4187], ["Ge", 0.496, 0.4866, 0.4194], ["Ge", 0.7803, 0.7645, 0.4127], ["Ge", 0.1361, 0.3708, 0.3808], ["Ge", 0.3753, 0.1355, 0.3753], ["Ge", 0.1359, 0.8784, 0.3714], ["Ge", 0.3771, 0.6353, 0.3831], ["Ge", 0.6312, 0.3707, 0.378], ["Ge", 0.8713, 0.1249, 0.3771], ["Ge", 0.6317, 0.8696, 0.3736], ["Ge", 0.8831, 0.6309, 0.3701], ["Ge", 0.0031, 0.2505, 0.3371], ["Ge", 0.2543, 0.0098, 0.3331], ["Ge", 0.01, 0.7544, 0.3318], ["Ge", 0.2532, 0.5062, 0.3384], ["Ge", 0.5027, 0.2561, 0.3344], ["Ge", 0.7524, 0.0006, 0.3338], ["Ge", 0.4993, 0.7465, 0.3356], ["Ge", 0.7495, 0.4993, 0.3347], ["Ge", 0.125, 0.125, 0.293], ["Ge", 0.375, 0.375, 0.293], ["Ge", 0.125, 0.625, 0.293], ["Ge", 0.375, 0.875, 0.293], ["Ge", 0.625, 0.125, 0.293], ["Ge", 0.875, 0.375, 0.293], ["Ge", 0.625, 0.625, 0.293], ["Ge", 0.875, 0.875, 0.293], ["Ge", 0.0, 0.0, 0.2512], ["Ge", 0.25, 0.25, 0.2512], ["Ge", 0.0, 0.5, 0.2512], ["Ge", 0.25, 0.75, 0.2512], ["Ge", 0.5, 0.0, 0.2512], ["Ge", 0.75, 0.25, 0.2512], ["Ge", 0.5, 0.5, 0.2512], ["Ge", 0.75, 0.75, 0.2512], ["Ge", 0.125, 0.375, 0.2093], ["Ge", 0.375, 0.125, 0.2093], ["Ge", 0.125, 0.875, 0.2093], ["Ge", 0.375, 0.625, 0.2093], ["Ge", 0.625, 0.375, 0.2093], ["Ge", 0.875, 0.125, 0.2093], ["Ge", 0.625, 0.875, 0.2093], ["Ge", 0.875, 0.625, 0.2093], ["Ge", 0.0, 0.25, 0.1674], ["Ge", 0.25, 0.0, 0.1674], ["Ge", 0.0, 0.75, 0.1674], ["Ge", 0.25, 0.5, 0.1674], ["Ge", 0.5, 0.25, 0.1674], ["Ge", 0.75, 0.0, 0.1674], ["Ge", 0.5, 0.75, 0.1674], ["Ge", 0.75, 0.5, 0.1674], ["Ge", 0.125, 0.125, 0.1256], ["Ge", 0.375, 0.375, 0.1256], ["Ge", 0.125, 0.625, 0.1256], ["Ge", 0.375, 0.875, 0.1256], ["Ge", 0.625, 0.125, 0.1256], ["Ge", 0.875, 0.375, 0.1256], ["Ge", 0.625, 0.625, 0.1256], ["Ge", 0.875, 0.875, 0.1256], ["Ge", 0.0067, 0.9947, 0.0824], ["Ge", 0.2477, 0.2504, 0.0816], ["Ge", 1.0, 0.502, 0.0841], ["Ge", 0.2441, 0.754, 0.0804], ["Ge", 0.4959, 0.0007, 0.0811], ["Ge", 0.7425, 0.2595, 0.0851], ["Ge", 0.4989, 0.5076, 0.0823], ["Ge", 0.7492, 0.7504, 0.0829], ["Ge", 0.129, 0.3881, 0.0413], ["Ge", 0.3709, 0.125, 0.0379], ["Ge", 0.1149, 0.866, 0.0333], ["Ge", 0.3818, 0.6405, 0.0388], ["Ge", 0.6147, 0.378, 0.0405], ["Ge", 0.8932, 0.1489, 0.0505], ["Ge", 0.6382, 0.885, 0.0393], ["Ge", 0.8688, 0.6193, 0.0429], ["Ge", 0.9756, 0.2896, 0.004], ["Ge", 0.2594, 0.9845, 0.9954], ["Ge", 0.974, 0.7263, 0.9918], ["Ge", 0.2786, 0.4876, 0.0012], ["Ge", 0.4817, 0.2684, 0.9968], ["Ge", 0.7542, 0.0473, 0.013], ["Ge", 0.4539, 0.7679, 0.9822], ["Ge", 0.7558, 0.4867, 0.0002], ["O", 0.4087, 0.3847, 0.9009], ["Ta", 0.6642, 0.1393, 0.9347], ["O", 0.4795, 0.0568, 0.6879], ["Ta", 0.7345, 0.871, 0.9372], ["O", 0.3959, 0.8651, 0.6503], ["O", 0.4255, 0.0862, 0.5179], ["O", 0.1836, 0.7889, 0.8371], ["O", 0.8955, 0.8189, 0.7372], ["O", 0.8189, 0.4991, 0.6351], ["O", 0.0255, 0.7939, 0.5782], ["O", 0.6064, 0.8263, 0.9872], ["Ta", 0.2593, 0.4591, 0.9044], ["Ta", 0.514, 0.2882, 0.5805], ["O", 0.3507, 0.8063, 0.7813], ["O", 0.8217, 0.8305, 0.5459], ["O", 0.0601, 0.1265, 0.7391], ["O", 0.1314, 0.1916, 0.8153], ["O", 0.566, 0.1318, 0.5771], ["O", 0.1828, 0.0533, 0.9554], ["O", 0.0208, 0.8654, 0.5066], ["Ta", 0.1406, 0.7097, 0.6033], ["Ta", 0.7926, 0.9796, 0.6407], ["Ta", 0.8168, 0.9601, 0.839], ["Ta", 0.0621, 0.0772, 0.7922], ["O", 0.5868, 0.5497, 0.8855], ["O", 0.5083, 0.7635, 0.5886], ["O", 0.8552, 0.5479, 0.7681], ["O", 0.4707, 0.6109, 0.7442], ["Ta", 0.0134, 0.8031, 0.6955], ["Si", 0.9422, 0.2558, 0.9165], ["O", 0.2279, 0.2568, 0.6976], ["O", 0.7635, 0.2415, 0.4676], ["Si", 0.1287, 0.9251, 0.4833], ["O", 0.8584, 0.3753, 0.411], ["O", 0.0187, 0.3443, 0.591], ["O", 0.2828, 0.7739, 0.5885], ["Ta", 0.5362, 0.1418, 0.8227], ["Ta", 0.183, 0.1382, 0.9082], ["O", 0.4281, 0.0084, 0.8251], ["O", 0.9513, 0.3949, 0.9068], ["O", 0.9329, 0.6492, 0.6867], ["O", 0.7662, 0.4877, 0.5007], ["O", 0.668, 0.0193, 0.8323], ["O", 0.1397, 0.7871, 0.7356], ["O", 0.8029, 0.2145, 0.916], ["O", 0.6068, 0.3098, 0.5288], ["O", 0.2061, 0.0141, 0.87], ["Ta", 0.5206, 0.741, 0.7745], ["O", 0.5917, 0.9233, 0.5369], ["Ta", 0.6628, 0.7828, 0.5638], ["O", 0.1232, 0.5224, 0.8773], ["O", 0.0424, 0.4771, 0.654], ["Ta", 0.8436, 0.7123, 0.7751], ["O", 0.444, 0.2806, 0.6308], ["O", 0.7071, 0.5454, 0.9546], ["O", 0.6768, 0.2363, 0.8114], ["O", 0.1304, 0.5514, 0.5884], ["Si", 0.9152, 0.517, 0.6702], ["O", 0.6108, 0.9844, 0.9242], ["O", 0.9976, 0.7247, 0.8794], ["Si", 0.4029, 0.843, 0.6033], ["Ta", 0.5933, 0.0406, 0.7291], ["O", 0.0518, 0.1662, 0.6401], ["O", 0.313, 0.9313, 0.7191], ["O", 0.3721, 0.2829, 0.5526], ["O", 0.1982, 0.8136, 0.4625], ["O", 0.6379, 0.6823, 0.5184], ["O", 0.6961, 0.9, 0.6075], ["O", 0.3879, 0.385, 0.4362], ["O", 0.0192, 0.1637, 0.8895], ["O", 0.3421, 0.5817, 0.8713], ["O", 0.8223, 0.9266, 0.8924], ["Ta", 0.5279, 0.4912, 0.708], ["O", 0.7364, 0.1166, 0.7475], ["Ta", 0.9832, 0.1776, 0.585], ["O", 0.2136, 0.0062, 0.5093], ["O", 0.394, 0.8289, 0.8768], ["O", 0.7022, 0.0054, 0.6846], ["O", 0.9049, 0.8683, 0.6541], ["O", 0.7956, 0.0213, 0.9624], ["Si", 0.8088, 0.4318, 0.7453], ["O", 0.9883, 0.7085, 0.8037], ["O", 0.6064, 0.5439, 0.6622], ["O", 0.8781, 0.4251, 0.704], ["Si", 0.3654, 0.9772, 0.6779], ["O", 0.8191, 0.5735, 0.8854], ["O", 0.1886, 0.3104, 0.9089], ["O", 0.9954, 0.9256, 0.8296], ["O", 0.2463, 0.2324, 0.4741], ["O", 0.7858, 0.8161, 0.817], ["O", 0.7528, 0.6686, 0.452], ["O", 0.5274, 0.7104, 0.8276], ["O", 0.43, 0.2502, 0.843], ["Si", 0.6999, 0.593, 0.91], ["O", 0.6727, 0.7375, 0.9097], ["O", 0.8554, 0.7961, 0.966], ["O", 0.6204, 0.4184, 0.597], ["Si", 0.2456, 0.8643, 0.7542], ["Ta", 0.4681, 0.6726, 0.8823], ["Si", 0.6843, 0.5267, 0.6214], ["Ta", 0.758, 0.325, 0.5139], ["O", 0.4034, 0.97, 0.5818], ["O", 0.6782, 0.7032, 0.7617], ["O", 0.8481, 0.3135, 0.7683], ["O", 0.3671, 0.3705, 0.9846], ["O", 0.1397, 0.1776, 0.5565], ["O", 0.6689, 0.448, 0.7364], ["O", 0.3709, 0.505, 0.6791], ["O", 0.699, 0.6434, 0.5947], ["O", 0.4025, 0.9089, 0.4332], ["Ta", 0.1293, 0.1186, 0.6848], ["O", 0.238, 0.5346, 0.9526], ["O", 0.1269, 0.7372, 0.6555], ["O", 0.8451, 0.1198, 0.6164], ["O", 0.8814, 0.105, 0.806], ["O", 0.0748, 0.9597, 0.6885], ["O", 0.5257, 0.2462, 0.9453], ["Ta", 0.9804, 0.5649, 0.9022], ["O", 0.3647, 0.8917, 0.9715], ["O", 0.0017, 0.6148, 0.9541], ["O", 0.8593, 0.3789, 0.9852], ["O", 0.0096, 0.2249, 0.9584], ["O", 0.8656, 0.2479, 0.5465], ["O", 0.2661, 0.0595, 0.6579], ["Si", 0.0436, 0.7852, 0.8393], ["Si", 0.451, 0.25, 0.8939], ["Ta", 0.2726, 0.1602, 0.5232], ["O", 0.9702, 0.0166, 0.5629], ["O", 0.5127, 0.1346, 0.7665], ["Si", 0.6785, 0.595, 0.4843], ["O", 0.2316, 0.3768, 0.6262], ["Si", 0.783, 0.1968, 0.7837], ["O", 0.3505, 0.1552, 0.9067], ["Si", 0.9522, 0.8829, 0.5481], ["Ta", 0.3399, 0.346, 0.6691], ["O", 0.1972, 0.9658, 0.7855], ["O", 0.0743, 0.0164, 0.4502], ["Si", 0.5032, 0.0226, 0.552], ["O", 0.6479, 0.1502, 0.9925], ["Si", 0.1055, 0.4297, 0.6147], ["O", 0.4783, 0.335, 0.7067], ["O", 0.561, 0.8944, 0.7499], ["O", 0.8827, 0.8694, 0.43], ["Ta", 0.303, 0.9109, 0.8414], ["O", 0.4547, 0.6877, 0.9384], ["O", 0.5804, 0.1811, 0.8843], ["O", 0.605, 0.1018, 0.4329], ["O", 0.5654, 0.533, 0.4632]]}, "structure_after_r2scan": {"lattice_angstrom": [[11.361, 0.0, 0.0], [0.0, 11.361, 0.0], [0.0, 0.0, 33.925]], "sites_fractional": [["Ge", 0.9809, 0.9636, 0.4123], ["Ge", 0.2825, 0.2641, 0.4251], ["Ge", 0.9685, 0.464, 0.4067], ["Ge", 0.285, 0.8042, 0.4201], ["Ge", 0.504, 0.9931, 0.4081], ["Ge", 0.7099, 0.1989, 0.4192], ["Ge", 0.4898, 0.4754, 0.4202], ["Ge", 0.7793, 0.7541, 0.4141], ["Ge", 0.1369, 0.3652, 0.3801], ["Ge", 0.3747, 0.1274, 0.3756], ["Ge", 0.1336, 0.8738, 0.3728], ["Ge", 0.3762, 0.6286, 0.3842], ["Ge", 0.627, 0.3638, 0.3793], ["Ge", 0.8703, 0.1179, 0.3792], ["Ge", 0.6327, 0.8618, 0.3743], ["Ge", 0.881, 0.6233, 0.3705], ["Ge", 0.9998, 0.2457, 0.3372], ["Ge", 0.2495, 0.0058, 0.3332], ["Ge", 0.0067, 0.7507, 0.3321], ["Ge", 0.2524, 0.5032, 0.3377], ["Ge", 0.4997, 0.2527, 0.3343], ["Ge", 0.7511, 0.9976, 0.3342], ["Ge", 0.497, 0.7429, 0.3357], ["Ge", 0.7451, 0.4941, 0.3347], ["Ge", 0.125, 0.125, 0.293], ["Ge", 0.375, 0.375, 0.293], ["Ge", 0.125, 0.625, 0.293], ["Ge", 0.375, 0.875, 0.293], ["Ge", 0.625, 0.125, 0.293], ["Ge", 0.875, 0.375, 0.293], ["Ge", 0.625, 0.625, 0.293], ["Ge", 0.875, 0.875, 0.293], ["Ge", 0.0, 0.0, 0.2512], ["Ge", 0.25, 0.25, 0.2512], ["Ge", 0.0, 0.5, 0.2512], ["Ge", 0.25, 0.75, 0.2512], ["Ge", 0.5, 0.0, 0.2512], ["Ge", 0.75, 0.25, 0.2512], ["Ge", 0.5, 0.5, 0.2512], ["Ge", 0.75, 0.75, 0.2512], ["Ge", 0.125, 0.375, 0.2093], ["Ge", 0.375, 0.125, 0.2093], ["Ge", 0.125, 0.875, 0.2093], ["Ge", 0.375, 0.625, 0.2093], ["Ge", 0.625, 0.375, 0.2093], ["Ge", 0.875, 0.125, 0.2093], ["Ge", 0.625, 0.875, 0.2093], ["Ge", 0.875, 0.625, 0.2093], ["Ge", 0.0, 0.25, 0.1674], ["Ge", 0.25, 0.0, 0.1674], ["Ge", 0.0, 0.75, 0.1674], ["Ge", 0.25, 0.5, 0.1674], ["Ge", 0.5, 0.25, 0.1674], ["Ge", 0.75, 0.0, 0.1674], ["Ge", 0.5, 0.75, 0.1674], ["Ge", 0.75, 0.5, 0.1674], ["Ge", 0.125, 0.125, 0.1256], ["Ge", 0.375, 0.375, 0.1256], ["Ge", 0.125, 0.625, 0.1256], ["Ge", 0.375, 0.875, 0.1256], ["Ge", 0.625, 0.125, 0.1256], ["Ge", 0.875, 0.375, 0.1256], ["Ge", 0.625, 0.625, 0.1256], ["Ge", 0.875, 0.875, 0.1256], ["Ge", 0.0089, 0.9955, 0.085], ["Ge", 0.2493, 0.2468, 0.0828], ["Ge", 0.998, 0.5029, 0.0838], ["Ge", 0.2399, 0.758, 0.0828], ["Ge", 0.4945, 0.9997, 0.0818], ["Ge", 0.7417, 0.2591, 0.0856], ["Ge", 0.4988, 0.5045, 0.0833], ["Ge", 0.7584, 0.7412, 0.0824], ["Ge", 0.1245, 0.379, 0.0426], ["Ge", 0.3682, 0.1214, 0.0385], ["Ge", 0.0939, 0.8528, 0.0379], ["Ge", 0.3733, 0.6359, 0.0425], ["Ge", 0.6184, 0.3801, 0.0408], ["Ge", 0.8889, 0.1411, 0.0521], ["Ge", 0.6375, 0.876, 0.0429], ["Ge", 0.896, 0.6357, 0.0379], ["Ge", 0.9681, 0.2803, 0.0056], ["Ge", 0.2464, 0.9727, 0.0036], ["Ge", 0.9982, 0.7112, 0.9737], ["Ge", 0.2735, 0.4805, 0.0041], ["Ge", 0.4822, 0.2648, 0.0], ["Ge", 0.7493, 0.0358, 0.0155], ["Ge", 0.4469, 0.7597, 0.9878], ["Ge", 0.7646, 0.4923, 0.0034], ["O", 0.391, 0.3625, 0.9017], ["Ta", 0.6484, 0.1183, 0.9375], ["O", 0.467, 0.0289, 0.691], ["Ta", 0.7245, 0.8492, 0.9394], ["O", 0.3917, 0.8384, 0.6511], ["O", 0.4176, 0.0698, 0.52], ["O", 0.1725, 0.7653, 0.8407], ["O", 0.8873, 0.8009, 0.7409], ["O", 0.8106, 0.4818, 0.6376], ["O", 0.0118, 0.7743, 0.5813], ["O", 0.6006, 0.8124, 0.992], ["Ta", 0.2416, 0.437, 0.9075], ["Ta", 0.5087, 0.2715, 0.5816], ["O", 0.3386, 0.7802, 0.7852], ["O", 0.8141, 0.8125, 0.5468], ["O", 0.0506, 0.11, 0.7414], ["O", 0.1208, 0.1594, 0.8191], ["O", 0.5572, 0.1134, 0.5796], ["O", 0.1761, 0.0382, 0.9606], ["O", 0.0212, 0.843, 0.5093], ["Ta", 0.1292, 0.6901, 0.605], ["Ta", 0.7843, 0.9629, 0.642], ["Ta", 0.8064, 0.9352, 0.8409], ["Ta", 0.051, 0.0507, 0.7932], ["O", 0.5647, 0.5272, 0.8922], ["O", 0.4986, 0.7422, 0.5882], ["O", 0.8437, 0.5214, 0.7726], ["O", 0.4594, 0.5861, 0.748], ["Ta", 0.0036, 0.7818, 0.6987], ["Si", 0.9281, 0.2241, 0.9168], ["O", 0.2248, 0.2292, 0.6995], ["O", 0.7534, 0.2208, 0.4693], ["Si", 0.1243, 0.9085, 0.4849], ["O", 0.8613, 0.3748, 0.4243], ["O", 0.0079, 0.3222, 0.5968], ["O", 0.2715, 0.755, 0.5905], ["Ta", 0.5265, 0.1174, 0.8243], ["Ta", 0.174, 0.1139, 0.9122], ["O", 0.4171, 0.9861, 0.8268], ["O", 0.931, 0.3572, 0.9008], ["O", 0.9189, 0.6272, 0.692], ["O", 0.7616, 0.4741, 0.502], ["O", 0.6569, 0.9957, 0.8359], ["O", 0.1293, 0.7546, 0.7387], ["O", 0.7896, 0.1834, 0.9173], ["O", 0.6129, 0.2935, 0.5335], ["O", 0.199, 0.9881, 0.8736], ["Ta", 0.5097, 0.7158, 0.7783], ["O", 0.5845, 0.9065, 0.5397], ["Ta", 0.6553, 0.764, 0.5648], ["O", 0.1119, 0.4877, 0.8769], ["O", 0.0332, 0.4566, 0.6586], ["Ta", 0.8341, 0.6876, 0.7769], ["O", 0.4379, 0.2571, 0.6324], ["O", 0.6992, 0.5287, 0.9569], ["O", 0.6681, 0.2114, 0.8141], ["O", 0.1189, 0.5303, 0.5921], ["Si", 0.9041, 0.4963, 0.6735], ["O", 0.5967, 0.9648, 0.9273], ["O", 0.9839, 0.696, 0.8808], ["Si", 0.394, 0.8215, 0.6036], ["Ta", 0.5842, 0.015, 0.7311], ["O", 0.0448, 0.136, 0.6417], ["O", 0.308, 0.8917, 0.7206], ["O", 0.368, 0.2673, 0.554], ["O", 0.1978, 0.8018, 0.4637], ["O", 0.6323, 0.6613, 0.5208], ["O", 0.6898, 0.8775, 0.61], ["O", 0.3848, 0.3735, 0.4395], ["O", 0.009, 0.1287, 0.8932], ["O", 0.3262, 0.5694, 0.8792], ["O", 0.8119, 0.9049, 0.8943], ["Ta", 0.5191, 0.4701, 0.7107], ["O", 0.7281, 0.0866, 0.751], ["Ta", 0.9752, 0.1583, 0.5856], ["O", 0.2071, 0.9897, 0.5121], ["O", 0.3838, 0.8131, 0.8802], ["O", 0.6928, 0.9915, 0.6854], ["O", 0.8971, 0.8549, 0.6586], ["O", 0.7823, 0.999, 0.9652], ["Si", 0.7973, 0.4081, 0.7483], ["O", 0.9785, 0.6824, 0.8056], ["O", 0.6026, 0.5286, 0.6667], ["O", 0.8647, 0.4032, 0.7067], ["Si", 0.3564, 0.9458, 0.68], ["O", 0.7938, 0.5476, 0.8831], ["O", 0.1752, 0.2851, 0.9156], ["O", 0.9846, 0.9, 0.8316], ["O", 0.2411, 0.2169, 0.4746], ["O", 0.7771, 0.7895, 0.8195], ["O", 0.7467, 0.6637, 0.4547], ["O", 0.5143, 0.6864, 0.8313], ["O", 0.4187, 0.2269, 0.8436], ["Si", 0.6849, 0.5724, 0.9122], ["O", 0.6557, 0.7172, 0.912], ["O", 0.8449, 0.7699, 0.9644], ["O", 0.6075, 0.4049, 0.6015], ["Si", 0.2353, 0.8339, 0.7562], ["Ta", 0.4553, 0.6566, 0.8879], ["Si", 0.6754, 0.5117, 0.6246], ["Ta", 0.7592, 0.3104, 0.5138], ["O", 0.3955, 0.9508, 0.5839], ["O", 0.6676, 0.6781, 0.7653], ["O", 0.8378, 0.2887, 0.7708], ["O", 0.3712, 0.3712, 0.9879], ["O", 0.1326, 0.1633, 0.5579], ["O", 0.657, 0.423, 0.7406], ["O", 0.3652, 0.4811, 0.681], ["O", 0.6909, 0.6296, 0.5986], ["O", 0.4, 0.903, 0.4351], ["Ta", 0.1215, 0.0957, 0.6871], ["O", 0.2202, 0.5154, 0.9555], ["O", 0.1123, 0.7158, 0.6571], ["O", 0.8363, 0.1032, 0.6172], ["O", 0.872, 0.0811, 0.8087], ["O", 0.0694, 0.936, 0.6956], ["O", 0.5168, 0.2314, 0.9487], ["Ta", 0.9572, 0.5266, 0.8967], ["O", 0.3606, 0.886, 0.981], ["O", 0.9645, 0.5585, 0.9487], ["O", 0.8477, 0.3655, 0.9898], ["O", 0.9907, 0.2078, 0.9605], ["O", 0.8684, 0.2318, 0.5462], ["O", 0.2548, 0.0272, 0.6612], ["Si", 0.0322, 0.7598, 0.8414], ["Si", 0.4362, 0.2295, 0.8939], ["Ta", 0.2646, 0.1445, 0.5235], ["O", 0.9633, 0.9957, 0.5648], ["O", 0.5046, 0.1113, 0.768], ["Si", 0.6753, 0.5805, 0.4848], ["O", 0.2215, 0.3562, 0.6298], ["Si", 0.7736, 0.1714, 0.786], ["O", 0.3408, 0.1333, 0.9091], ["Si", 0.9458, 0.8623, 0.5491], ["Ta", 0.3355, 0.3209, 0.6707], ["O", 0.1852, 0.9389, 0.7861], ["O", 0.0656, 0.0025, 0.4542], ["Si", 0.4944, 0.0056, 0.554], ["O", 0.64, 0.1357, 0.9957], ["Si", 0.0955, 0.4103, 0.6189], ["O", 0.4704, 0.3127, 0.7093], ["O", 0.5525, 0.8705, 0.7538], ["O", 0.8798, 0.8595, 0.4325], ["Ta", 0.292, 0.8876, 0.8435], ["O", 0.4412, 0.68, 0.9438], ["O", 0.5656, 0.1615, 0.8866], ["O", 0.5992, 0.0925, 0.4338], ["O", 0.5616, 0.5199, 0.4641]]}, "definitions": "The barrier for holes is the channel's valence edge less the insulator's, and that for electrons is the insulator's conduction edge less the channel's. By our own rule, the glass's valence edge passes over one filled level for every 20 anions, which in oxides usually puts it 0.2 to 0.7 eV under the highest, and with nitrogen can put it further. Its conduction edge passes over up to as many empty levels that are spread over fewer than ten atoms.", "run_times": ["r²SCAN and HSE06 on the channel's crystal in our DFT code (8 atoms): 44 s on 16 vCPUs (Intel Xeon).", "melt, quench and vibrations of the glass with PET-MAD, 6 runs (99 atoms): 1,942 to 2,043 s each on 4 vCPUs (AMD EPYC).", "r²SCAN relaxation of the glass in our DFT code, 6 runs (99 atoms): 217 to 488 s each on 16 vCPUs (AMD EPYC, Intel Xeon).", "levels of the glass in our DFT code, once with HSE06 and twice with dielectric-dependent PBE0, 6 runs (99 atoms): 219 to 528 s each on 16 vCPUs (AMD EPYC, Intel Xeon).", "melt and quench of the insulator on the channel with PET-MAD, 10 runs (236 atoms): 1,180 to 1,805 s each on 16 vCPUs (AMD EPYC).", "r²SCAN relaxation of the stack in our DFT code, 10 runs (236 atoms): 239 to 751 s each on 16 vCPUs (AMD EPYC, Intel Xeon)."]}